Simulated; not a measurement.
{"material": "amorphous Mo₅₄B₃₀Ti₁₀W₆", "nominal_atomic_percent": {"B": 30.0, "Mo": 54.0, "Ti": 10.0, "W": 6.0}, "how_its_cells_were_made": "The learned potential PET-MAD-S 1.6 cooled 6 melts of about 100 atoms (starting temperature 3900 to 4200 K) at 110 to 120 K/ps, with its pressure corrected to DFT's, to 45% of their starting temperature, and then to 300 K in a few ps. VASP, in r²SCAN at one k-point, without spin, then relaxed each glass's atoms and volume at 0 K. So fast a quench leaves more disorder than a real glass has, and the composition may really crystallise or unmix.", "cell": "Number 3 of 6. One cell's values scatter about the glass's.", "atoms_in_the_cell": {"B": 30, "Mo": 54, "Ti": 10, "W": 6}, "structure": {"method": "A learned potential's quench, relaxed in r²SCAN by VASP.", "cubic_cell_side_angstrom": 10.939, "positions_angstrom": {"B": [[1.47, 5.13, 10.51], [1.75, 3.79, 2.76], [6.28, 0.57, 2.9], [9.66, 3.27, 7.65], [9.59, 10.35, 1.26], [5.28, 2.43, 7.58], [3.82, 0.31, 0.68], [6.15, 10.35, 4.13], [5.05, 4.08, 8.44], [2.42, 8.54, 2.03], [9.42, 2.98, 1.2], [0.26, 2.53, 8.23], [3.2, 1.98, 0.46], [5.68, 8.69, 1.2], [4.27, 5.42, 7.44], [1.07, 7.74, 5.17], [9.66, 5.19, 5.25], [5.03, 6.89, 10.22], [10.36, 8.29, 9.93], [7.54, 7.28, 6.83], [10.31, 1.32, 5.27], [8.02, 5.11, 9.63], [10.35, 6.08, 1.91], [0.06, 5.67, 6.25], [2.2, 9.37, 9.1], [2.63, 5.33, 2.87], [10.84, 1.13, 9.41], [9.27, 9.11, 4.14], [4.76, 2.46, 5.75], [2.54, 10.21, 1.47]], "Mo": [[8.64, 6.97, 3.21], [6.26, 6.12, 8.5], [1.96, 0.32, 10.4], [6.71, 0.65, 8.72], [2.18, 8.96, 6.77], [5.84, 7.65, 3.32], [4.52, 9.96, 2.44], [6.49, 4.88, 2.39], [3.92, 7.81, 8.42], [1.7, 2.89, 9.98], [6.47, 2.79, 3.99], [8.52, 4.97, 0.88], [9.3, 7.96, 0.86], [1.4, 7.28, 9.21], [0.14, 8.13, 3.17], [8.38, 9.71, 7.24], [10.24, 6.03, 10.28], [9.55, 1.12, 7.43], [4.16, 10.47, 9.16], [7.43, 2.52, 10.86], [0.29, 3.46, 6.04], [9.02, 5.34, 7.48], [10.71, 1.25, 0.76], [4.32, 0.93, 4.22], [3.43, 5.37, 9.55], [0.35, 4.11, 1.19], [5.9, 4.2, 6.33], [4.43, 9.5, 5.29], [2.08, 9.87, 3.81], [1.53, 6.65, 1.24], [6.9, 7.0, 0.67], [10.89, 2.55, 3.46], [4.22, 6.62, 1.58], [9.78, 7.5, 5.83], [5.04, 7.01, 6.0], [4.08, 0.64, 7.02], [8.56, 3.07, 5.64], [5.78, 4.61, 10.67], [8.41, 0.39, 4.54], [5.06, 2.17, 1.75], [7.35, 3.2, 8.31], [8.58, 7.63, 8.86], [2.19, 1.44, 2.28], [2.28, 6.0, 6.46], [3.08, 3.35, 7.38], [9.0, 10.46, 10.12], [1.62, 0.8, 7.82], [7.39, 5.75, 5.06], [1.64, 1.07, 5.23], [3.24, 4.09, 1.05], [9.75, 3.27, 9.83], [6.53, 0.88, 6.14], [4.58, 2.25, 9.75], [6.58, 8.88, 9.95]], "Ti": [[7.61, 9.55, 2.28], [0.67, 9.29, 0.55], [0.6, 5.6, 3.96], [3.57, 8.68, 0.01], [0.68, 4.8, 8.3], [5.92, 9.08, 7.47], [4.68, 5.22, 4.05], [2.85, 3.35, 4.57], [8.2, 1.38, 2.09], [10.88, 9.98, 5.72]], "W": [[10.56, 10.86, 3.17], [9.01, 4.21, 3.26], [0.04, 9.73, 8.48], [6.06, 0.1, 0.43], [7.28, 8.73, 5.1], [2.95, 7.31, 3.96]]}}, "density": {"method": "The volume that VASP's r²SCAN gave after the learned potential's quench.", "known_error": "Against 31 measured amorphous metals it was 3% high on average, and its root-mean-square error in a change was 9%.", "g_per_cm3": 8.99}, "resistivity": {"method": "Calculated by the Kubo–Greenwood formula, in r²SCAN without spin, by our plane-wave PAW DFT code, at 500 eV on a shifted 3×3×3 mesh. The formula's delta function is broadened to a half-width of 0.1 eV at 1/e of its height. The conductivity is averaged over the axes. The structure is VASP's relaxed one, with no thermal motion, so the temperature enters only by the Fermi function. Spin–orbit coupling, localisation beyond the cell, and a real sample's impurities, voids and surfaces are left out.", "known_error": "It narrowly missed our bar on 93 measured amorphous metals with under 40% of Mn, Fe and Co. It was about 10% low on average, and the root-mean-square error of the logarithm was 26% (32% among films), against 53% for one constant. By a split made afterwards, the 71 that are based on transition metals give 21% against 28%, with 83% of clearly different pairs in the right order, where our bar is 85%. All ten that measure over 300 µΩ cm came out at 0.4 to 0.7 of that. Only one of the 93 held nitrogen, and none was a boride or phosphide of an early transition metal.", "at_300_k_microohm_cm": 141.0, "at_other_broadenings_microohm_cm": {"0.05 eV": 154.0, "0.2 eV": 139.0, "0.4 eV": 136.0}, "notes_on_the_results": {"cautions": ["Among the checked alloys that were calculated at 100 to 200 µΩ cm, one constant did as well as this method (22%), so a small difference from another such alloy may not be real."]}}, "density_of_states": {"method": "Our sums over the same levels, in r²SCAN without spin, by our plane-wave PAW DFT code, each broadened by exp(−x²/s²) with s = 0.15 eV, and counting both spins.", "known_error": "It wasn't checked against measurements. A measured Sommerfeld coefficient is larger than the bare one, by the electrons' coupling to vibrations and spins.", "at_the_fermi_level_per_ev_and_atom": 0.55}, "run_times": ["r²SCAN ground state and Kubo–Greenwood sums in our DFT code (100 atoms): 159 s on 16 vCPUs (AMD EPYC)."]}